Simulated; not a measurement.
{"material": "amorphous Sb₃₅Ge₂₈Te₃₇", "family": "selector and phase-change alloys", "design": {"base": "Ge", "second": "Te", "second_percent": 37, "third": "Sb", "third_percent": 35, "fourth": null, "fourth_percent": 0}, "nominal_atomic_percent": {"Ge": 28.0, "Sb": 35.0, "Te": 37.0}, "method": "One cell of this glass, which learned potentials quenched from the melt and DFT then relaxed. One cell's values scatter about the glass's. The melts were cooled under a load, which was chosen to bring six trial glasses near their measured densities. So fast a quench leaves more disorder than a real glass has, and the composition may really crystallise or unmix. VASP then calculated the cells in r²SCAN+rVV10 at one k-point, without spin. A cell counts as relaxed if no force is over 0.15 eV/Å. A learned potential proposes how the ions follow a strain or a field, and directions in which it slides are pinned. That can leave one cell's modulus a fifth too high. The moduli are Voigt's averages, an upper bound. Neighbours are counted within 0.4 Å of the sum of their covalent radii but not across four-membered rings, and their means are over the atoms. The mean bond length averages each kind of bond's median. The formation energy is from the elements' crystals and molecules, whose runs had their own cutoff and k-meshes, with no correction. The electrons' responses are plain r²SCAN's. The spectrum is of independent electrons on a finer mesh, with the empty bands raised by HSE06's shift. Tauc's line is fitted where α is 100,000 to 400,000 per cm. The index is at 1550 nm, from that spectrum alone. The index leaves out the defects' absorption, below the Tauc gap or under 0.25 eV in r²SCAN. A nearly gapless cell's index can be a fifth from the others'.", "check_against_measurements": {"summary": "Against measurements on chalcogenide films and glasses, this method's mean error, and its root-mean-square error in a change, were: density 3% low and 4% (32 cases, and 1 with no value); Young's modulus 14% low and 20% (32 cases); index 7% high and 11% (18 cases); dielectric constant κ 4% high and 24% (8 cases, and 2 with no value); Tauc gap 22% low and 29% (27 cases). Over amorphous materials of all sorts, they were 1% high and 2% for 50 bond lengths, and 1% high and 13% for 53 coordination numbers. Between like materials the Tauc gap did no better than predicting no change. There were too few cases to judge dielectric constant κ. No formation energy or thermal conductivity was compared.", "properties": {"density": {"bar": "met", "least_change_taken_as_resolved": "10%"}, "Young's modulus": {"bar": "missed, with an error in a change of 20%, against a bar of 13% and 44% for predicting no change", "least_change_taken_as_resolved": "22%"}, "refractive index": {"bar": "missed, with an error in a change of 11%, against a bar of 3.5% and 22% for predicting no change", "least_change_taken_as_resolved": "13%"}, "mean bond length": {"bar": "missed, with an error in a change of 2.7% among films, against a bar of 2% and 22% for predicting no change", "least_change_taken_as_resolved": "4%"}, "mean coordination number": {"bar": "missed, with an error in a change of 13% (15% among films), against a bar of 10% and 69% for predicting no change", "least_change_taken_as_resolved": "17%"}}, "failed": {"Tauc gap, between like materials": "an error in a change of 29%, against a bar of 9% and 24% for predicting no change"}}, "atoms_in_the_cell": {"Ge": 29, "Sb": 36, "Te": 38}, "density_g_per_cm3": 5.731, "youngs_modulus_gpa": 27.327, "mean_coordination": 2.971, "mean_bond_length_angstrom": 2.753, "formation_energy_ev_per_atom": 0.081, "bulk_modulus_gpa": 20.482, "shear_modulus_gpa": 10.694, "failures": [], "structure_from_the_learned_potential": {"cubic_cell_side_angstrom": 14.695, "positions_angstrom": {"Ge": [[9.223, 6.721, 2.733], [3.765, 1.483, 2.365], [0.351, 9.84, 1.967], [10.329, 10.908, 6.894], [4.417, 14.246, 0.96], [14.531, 6.629, 14.027], [3.938, 5.344, 8.478], [12.646, 3.415, 1.194], [12.678, 10.97, 14.198], [11.343, 0.912, 2.841], [0.977, 8.04, 3.511], [3.844, 3.64, 10.232], [12.816, 5.391, 2.678], [3.669, 9.433, 6.607], [1.826, 11.488, 13.419], [2.506, 0.105, 14.14], [6.12, 0.691, 11.376], [13.362, 5.46, 5.182], [10.682, 1.469, 5.143], [13.631, 4.283, 13.8], [0.228, 3.24, 4.873], [3.353, 8.218, 10.954], [2.033, 11.577, 9.187], [4.118, 12.031, 12.626], [3.832, 14.427, 12.041], [5.656, 4.73, 0.948], [1.498, 3.826, 11.064], [10.855, 13.235, 2.543], [2.358, 13.903, 10.065]], "Sb": [[9.89, 13.634, 6.082], [8.064, 4.843, 7.032], [13.567, 13.252, 11.536], [1.646, 5.92, 7.289], [9.822, 7.89, 10.164], [14.688, 0.347, 9.519], [5.568, 8.649, 2.713], [12.268, 2.66, 10.688], [11.265, 11.867, 10.391], [9.371, 3.775, 4.599], [4.198, 6.912, 0.829], [6.101, 12.858, 7.998], [8.262, 7.962, 13.639], [6.803, 14.554, 3.946], [13.584, 13.754, 7.124], [10.286, 2.186, 0.78], [8.178, 4.543, 11.522], [11.865, 0.338, 13.849], [0.896, 12.343, 2.74], [13.906, 6.994, 10.502], [7.612, 8.277, 6.509], [5.417, 8.168, 13.284], [14.577, 2.149, 12.488], [5.652, 2.024, 9.139], [12.362, 9.607, 1.888], [7.873, 2.045, 12.97], [7.772, 2.313, 2.647], [12.046, 7.634, 8.344], [0.283, 13.235, 14.673], [3.99, 13.065, 4.951], [14.561, 4.514, 9.067], [7.471, 0.363, 6.686], [5.307, 4.949, 12.009], [10.243, 0.68, 11.565], [5.944, 10.969, 14.269], [5.142, 2.802, 13.933]], "Te": [[0.435, 10.859, 11.275], [12.7, 12.062, 3.936], [8.621, 10.109, 8.845], [3.878, 11.994, 2.263], [1.297, 8.318, 8.954], [10.088, 8.812, 5.252], [8.419, 9.09, 1.543], [3.832, 0.047, 8.044], [13.825, 8.082, 5.337], [7.531, 13.461, 10.379], [11.187, 14.417, 8.534], [1.846, 11.355, 5.725], [4.364, 10.815, 10.306], [8.547, 12.332, 3.49], [8.808, 3.079, 9.175], [5.346, 7.355, 9.285], [11.72, 6.939, 0.827], [12.754, 10.797, 8.172], [1.903, 9.22, 14.659], [6.777, 6.54, 4.155], [5.075, 3.591, 3.294], [8.042, 10.574, 12.466], [1.745, 2.829, 7.121], [6.844, 14.032, 0.19], [13.876, 1.338, 2.251], [5.308, 4.1, 6.648], [2.139, 2.519, 0.53], [6.024, 10.464, 5.522], [11.537, 4.907, 12.293], [10.555, 12.587, 14.681], [2.356, 0.641, 4.37], [2.121, 5.829, 12.628], [8.246, 5.092, 0.706], [11.638, 9.409, 12.072], [0.698, 5.821, 1.999], [11.497, 5.115, 7.053], [13.009, 1.95, 6.343], [3.333, 7.572, 4.569]]}}, "structure_relaxed_by_dft": {"cubic_cell_side_angstrom": 14.866, "positions_angstrom": {"Ge": [[9.39, 6.912, 2.741], [3.644, 1.388, 2.516], [0.266, 9.855, 1.864], [10.255, 10.899, 7.205], [4.372, 14.341, 1.086], [14.803, 6.494, 14.342], [4.019, 5.421, 8.518], [12.789, 3.294, 1.176], [12.658, 11.047, 14.472], [11.294, 0.986, 2.97], [1.007, 8.081, 3.433], [3.877, 3.701, 10.288], [12.912, 5.377, 2.572], [3.632, 9.397, 6.647], [1.76, 11.59, 13.466], [2.496, 0.067, 14.394], [5.981, 0.714, 11.572], [13.504, 5.608, 5.046], [10.685, 1.538, 5.352], [13.852, 4.173, 13.976], [0.062, 3.368, 4.615], [3.402, 8.339, 11.061], [2.117, 11.762, 9.213], [4.077, 12.156, 12.735], [3.75, 14.59, 12.217], [5.852, 4.803, 0.929], [1.552, 3.958, 11.168], [10.827, 13.431, 2.661], [2.475, 14.104, 10.092]], "Sb": [[10.05, 13.5, 6.113], [8.281, 4.989, 7.285], [13.883, 13.655, 11.524], [1.72, 5.918, 7.267], [10.128, 8.087, 10.602], [0.186, 0.543, 9.476], [5.702, 8.814, 2.718], [12.627, 2.579, 10.758], [11.402, 12.684, 10.523], [9.507, 3.956, 4.814], [4.346, 6.992, 0.865], [6.196, 12.982, 8.231], [8.389, 8.177, 13.804], [6.782, 14.73, 4.32], [14.07, 14.348, 6.886], [10.378, 2.189, 0.73], [8.284, 4.316, 11.685], [12.043, 0.333, 14.1], [0.842, 12.382, 2.636], [14.269, 7.21, 10.721], [7.594, 8.258, 6.68], [5.544, 8.2, 13.413], [0.067, 2.16, 12.544], [5.744, 2.094, 9.333], [12.397, 9.595, 1.947], [7.74, 1.877, 13.248], [7.796, 2.257, 2.985], [12.308, 7.884, 8.642], [0.3, 13.394, 14.805], [3.881, 12.971, 4.999], [14.775, 4.773, 9.209], [7.805, 0.21, 6.996], [5.476, 5.061, 11.947], [10.586, 0.631, 11.676], [5.828, 10.978, 14.425], [5.173, 3.009, 13.963]], "Te": [[0.375, 11.138, 11.222], [12.65, 12.118, 3.965], [8.649, 10.129, 9.191], [3.732, 11.989, 2.249], [1.415, 8.469, 9.112], [10.063, 8.919, 5.475], [8.545, 9.277, 1.563], [4.057, 0.109, 8.106], [14.071, 8.2, 5.304], [7.515, 13.674, 10.658], [11.601, 14.599, 8.327], [1.775, 11.269, 5.745], [4.394, 10.939, 10.425], [8.455, 12.543, 3.548], [9.187, 3.123, 9.27], [5.401, 7.458, 9.387], [11.916, 6.966, 0.667], [12.65, 10.732, 8.324], [1.754, 9.285, 14.647], [6.941, 6.73, 4.181], [5.192, 3.493, 3.27], [8.045, 10.796, 12.704], [2.067, 3.168, 6.437], [6.772, 14.172, 0.328], [13.875, 1.2, 2.388], [5.576, 4.281, 6.712], [2.009, 2.395, 0.676], [5.984, 10.518, 5.731], [11.794, 4.783, 12.434], [10.6, 12.822, 0.065], [2.188, 0.365, 4.433], [2.183, 5.885, 12.821], [8.436, 5.136, 0.834], [11.903, 9.797, 12.195], [0.723, 5.727, 2.121], [11.641, 5.26, 6.819], [13.127, 2.222, 6.436], [3.404, 7.624, 4.478]]}}, "run_times": ["melt and quench on a learned NEP in LAMMPS, and an anneal on PET-MAD-S 1.6, 6 runs (97 to 103 atoms): 1,093 to 1,288 s each on 4 vCPUs (AMD EPYC).", "r²SCAN+rVV10 relaxation in VASP, 6 runs (97 to 103 atoms): 1,041 to 2,128 s each on 16 vCPUs (AMD EPYC).", "r²SCAN response to a field in VASP, with no result, 3 runs: 95 to 140 s each on 16 vCPUs (AMD EPYC).", "r²SCAN+rVV10 elastic constants in VASP, 6 runs (97 to 103 atoms): 724 to 1,689 s each on 16 vCPUs (AMD EPYC, Intel Xeon).", "HSE06 levels in VASP, 4 runs (97 to 103 atoms): 181 to 240 s each on 16 vCPUs (AMD EPYC, Intel Xeon).", "r²SCAN optical spectrum in VASP, 4 runs (97 to 103 atoms): 433 to 780 s each on 16 vCPUs (AMD EPYC, Intel Xeon).", "r²SCAN response to a field in VASP (103 atoms): 6,101 s on 16 vCPUs (AMD EPYC).", "r²SCAN+rVV10 force constants in VASP (103 atoms): 1,108 s on 16 vCPUs (AMD EPYC)."]}